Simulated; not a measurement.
{"formula": "LaAu2Al", "space_group": "Pnma", "property": "optical response and colour of a metal", "method": {"name": "r²SCAN", "program": "dft", "known_error": "In our tests on 21 metals, its reflectance near 633 nm missed the measured one by 4 percentage points in the median, but by 19 to 28 in copper, TiN and AuAl₂, and in an earlier test by 38 in VN."}, "notes": ["The spectrum is that of independent particles, without local fields or spin–orbit coupling. The free electrons' damping isn't calculated, but taken as 0.1 eV. The transitions between bands are smeared by 0.1 eV, and their lifetimes, which would smooth peaks and dips, are left out.", "A reflectance is a flat surface's at normal incidence, and the colour is that of its mirror reflection in daylight. They and ε are means over polarisations. The film is free-standing and has that mean ε, and the sunlight is AM1.5G. The sphere is far smaller than the wavelength, and a value for a range is a mean over photon energy.", "r²SCAN puts the filled d bands of Au too high, so any transitions from them begin too low, in a true metal by some tenths of an eV. r²SCAN misplaces the f levels of La, so the transitions from or to them are unreliable.", "The lowest plasmon is taken as the first energy at which ε₁ rises through zero with an ε₂ under 2, or under 5 if that zero is sharp. The strongest peak of energy loss can lie far higher. Over 8 eV ε₁ often grazes zero, so the plasmon can be many eV wide, and another zero could have counted. Its energy hasn't been tested against measurement."], "values": {"unscreened_plasma_energy_of_free_electrons_eV": 2.73, "least_unscreened_plasma_energy_over_polarisations_eV": 2.65, "polarisation_of_plasmon_and_onset": "none, as they are those of the mean ε", "lowest_plasmon_eV": 12.24, "interband_onset_eV": null, "reflectance_percent": {"450 nm": 52, "550 nm": 57, "633 nm": 57, "650 nm": 57}, "permittivity_at_633_nm": {"ε1": -3.3, "ε2": 19}, "interband_ε2": {"0.5 eV": 54, "0.75 eV": 47, "1 eV": 41, "1.25 eV": 41, "1.5 eV": 32, "2 eV": 19, "3 eV": 9.2, "5 eV": 7.9}, "plasmonic_quality_−ε1/ε2_at_633_nm": 0.17, "colour_CIELAB": {"L*": 80, "a*": -2, "b*": 4, "C*": 5}, "sunlight_absorbed_by_an_opaque_piece_percent": 40, "daylight_through_a_10_nm_film_percent": 25, "width_of_hyperbolic_range_eV": 0.0, "absorption_of_a_small_sphere_in_water_um2_per_um3": {"400 to 700 nm": 20, "700 to 1350 nm": 4.4}, "mean_interband_ε2_from_800_to_2500_nm": 43}, "structure": {"cell": {"a": 8.303, "b": 7.062, "c": 5.93}, "sites": [["La", "4c", 0.0497, 0.25, 0.154], ["Au", "8d", 0.1754, 0.0495, 0.6086], ["Al", "4c", 0.3827, 0.25, 0.8493]], "relaxed_in": "r²SCAN", "starting_structure": "a calculated one from the Alexandria database"}, "ground_state": {"method": "r²SCAN", "program": "dft", "energy_above_hull_meV_per_atom": 65, "magnetic_order": "none"}, "notes_on_the_results": {"notes": ["The free electrons' plasma energy is 2.73 eV (2.8 along a, 2.7 along b and 2.6 along c). The mean ε₁ first rises through zero at 0.54 eV, but with an ε₂ of 56 that is too damped to count as a plasmon. The lowest zero that is sharp, or has little loss, is the plasmon at 12.24 eV.", "The mean ε₂ of the transitions between bands is already over 1 at 0.3 eV, the lowest energy that is looked at, so no onset is given. A clear window, in which it stays under 1 just above the plasmon, is looked for only where the plasmon lies under 5 eV.", "The absorption of a small sphere of it in water has no strong, clear peak between 0.5 and 5 eV, but rises to 65 μm² per μm³ by 5 eV. The sphere's plasmon needs ε₁ near −3.5 and a small ε₂.", "From 3.37 eV to 4.10 eV, ε₁ is negative for one polarisation and positive for another, and that is the widest of several such stretches. But to count as hyperbolic it has to be larger in size than ε₂ in both, and no such range is 0.05 eV wide. Within that stretch it comes nearest at 3.72 eV, where ε is 1.1 + 8.8i along a, −0.09 + 8.0i along b and −1.5 + 8.2i along c."]}, "run_times": {"this_property": ["r²SCAN single point with independent-particle optics (16 atoms, 180 k-points, 90-point k-mesh for the optics, 253 bands, k·p interpolation between the k-points): 77 s on 16 vCPUs (AMD EPYC)."]}}